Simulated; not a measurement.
{"formula": "MnSbSe2Br", "space_group": "Pnma", "property": "Bader charges", "method": {"name": "r²SCAN+rVV10, with Bader's analysis of the density", "program": "our DFT code", "known_error": "In our tests on over 100 crystals, our DFT code's and VASP's mean charges of an element differed by 0.01 e in the median, and by about 0.3 e at most, in perchlorates, where our DFT code's match a calculation with all the electrons."}, "notes": ["A Bader charge is not an oxidation state: in a salt it's usually smaller, and in an alloy it also counts how the atoms share the space.", "Our own script averages the atoms' charges, and gives any maximum of the density on a bond between two like atoms of a non-metal or metalloid to those atoms.", "The values leave out spin–orbit coupling.", "The remaining notes are on the crystal's structure and ground state.", "Without a U, the gap in r²SCAN+rVV10 of a compound with moments on an open d shell can be several times too narrow.", "r²SCAN+rVV10 can choose the wrong magnetic order, or give one to a crystal that really has none."], "values": {"mean_charges_e": {"Mn": 1.23, "Sb": 1.06, "Se": -0.81, "Br": -0.67}, "mean_basin_volumes_Å3": {"Mn": 12.4, "Sb": 23.7, "Se": 28.7, "Br": 32.3}}, "structure": {"cell": {"a": 9.896, "b": 3.964, "c": 12.817}, "sites": [["Mn", "4c", 0.0032, 0.25, 0.2359], ["Sb", "4c", 0.3124, 0.25, 0.9621], ["Se", "4c", 0.0558, 0.25, 0.6168], ["Se", "4c", 0.2463, 0.25, 0.3219], ["Br", "4c", 0.4338, 0.25, 0.6108]], "relaxed_in": "r²SCAN+rVV10", "starting_structure": "a measured one from the Crystallography Open Database"}, "ground_state": {"method": "r²SCAN+rVV10", "program": "our DFT code", "energy_above_hull_meV_per_atom": 0, "magnetic_order": "antiferromagnetic"}, "run_times": {"this_property": ["Our DFT code, r²SCAN+rVV10 single point with Bader charges (40 atoms, 54 k-points, spin-polarised): 2.0 min on 16 vCPUs (AMD EPYC)."]}}